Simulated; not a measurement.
{"formula": "BaSm2S4", "space_group": "Pnma", "property": "lattice thermal conductivity", "of": {"temperature_K": 300}, "method": {"name": "the phonons' Boltzmann equation with three-phonon, four-phonon and isotope scattering, and wave-like tunnelling between branches, on forces from r²SCAN+rVV10", "program": "Our DFT code, phono3py 4.13 and FourPhonon 1.3, with our own scripts for the force constants", "known_error": "In our test of r²SCAN near 300 K on 44 crystals that are bonded in three dimensions, it lay typically 13% above single crystals' measured values and 50% above polycrystals', and one in ten was off by a factor of 2."}, "notes": ["The conductivity is a mean over directions, for the perfect lattice as it is at 0 K, whether or not that survives to this temperature.", "The force constants were fitted to the forces in 50 randomly displaced supercells, with Born charges found by perturbation theory in our DFT code with r²SCAN.", "The strongest bonds set the cubic forces' share, which says little of a loosely held atom.", "The carriers' medians are weighted by the heat that each mode carries, and that of the free path needn't be the product of the other two. These medians follow whichever modes still carry the heat, so more scattering can raise them.", "The carriers' speed along a direction is only its part that way, and the figures that name no direction are of the mean.", "Branches are counted from the lowest at each wavevector.", "The phonons' mesh has 195 wavevectors, and a listed mode's share of the heat is that of all its equivalent wavevectors together. The modes nearest Γ also stand for the longer waves that the mesh misses, so their shares, and those of the lowest frequencies, depend on the mesh.", "Tunnelling between branches is in the conductivity, and is left out of the shares of the heat and of the medians.", "The 4f levels of Sm, which scatter phonons and hold heat in a real crystal, are left out.", "An element's sites are numbered in the order in which the structure lists them.", "Wavevectors q are in the reciprocal axes of the conventional cell.", "Our tests of these vibrations against measurement had no crystal with a partly filled 4f shell in the core.", "The remaining notes are on the crystal's structure and ground state.", "Sm is calculated as trivalent, with its 4f electrons held in the core, so their moment and levels are left out. Its PAW file is pslibrary's, regenerated with an added f projector that was set by agreement with VASP.", "Sm's empty 4f level may really lie below the conduction band, and narrow the gap.", "The gap in r²SCAN+rVV10 is usually too narrow, unless a real 4f level lies inside it."], "values": {"conductivity_W_per_m_K": 2.8, "conductivity_by_axis_W_per_m_K": {"a": 1.7, "b": 4.5, "c": 2.2}, "isotopically_pure_conductivity_W_per_m_K": 2.8, "conductivity_in_100_nm_grains_W_per_m_K": 1.9, "conductivity_by_axis_within_one_100_nm_grain_W_per_m_K": {"a": 1.2, "b": 3.0, "c": 1.4}, "frequency_below_which_heat_is_carried_in_100_nm_grains_cm-1": {"50%": 55, "90%": 108}, "percent_of_heat_by_the_lowest_three_branches_in_100_nm_grains": 36, "lattice_thermal_diffusivity_mm2_per_s": 1.9, "isochoric_heat_capacity_MJ_per_m3_K": 1.46, "heat_carriers": {"median_free_path_nm": 33, "median_speed_km_per_s": 2.2, "median_lifetime_ps": 14, "percent_of_heat_capacity_that_carries_half_the_heat": 0.92}, "heat_carriers_along_the_best_direction": {"median_speed_km_per_s": 1.9, "median_lifetime_ps": 9.8, "percent_of_heat_capacity_that_carries_half_the_heat": 0.8}, "heat_carriers_along_the_worst_direction": {"median_speed_km_per_s": 1.4, "median_lifetime_ps": 19, "percent_of_heat_capacity_that_carries_half_the_heat": 0.46}, "frequency_below_which_heat_is_carried_cm-1": {"50%": 43, "90%": 101}, "percent_of_heat_by_frequency_cm-1": {"0 to 20": 9, "20 to 40": 37, "40 to 60": 21, "60 to 80": 11, "80 to 100": 12, "100 to 120": 6, "over 120": 5}, "percent_of_heat_by_branch": {"1": 15, "2": 19, "3": 14, "4": 7, "5": 5, "6": 4, "7 to 84": 35}, "modes_that_carry_the_most_heat": [{"branch": 3, "at": "q = (0, 1/13, 0)", "equivalent_wavevectors": 2, "frequency_cm-1": 30, "speed_km_per_s": 4.8, "lifetime_ps": 86, "percent_of_heat": 7.5}, {"branch": 2, "at": "q = (1/5, 1/13, 1/3)", "equivalent_wavevectors": 8, "frequency_cm-1": 27, "speed_km_per_s": 2.3, "lifetime_ps": 44, "percent_of_heat": 3.0}, {"branch": 2, "at": "q = (0, 1/13, 1/3)", "equivalent_wavevectors": 4, "frequency_cm-1": 24, "speed_km_per_s": 2.3, "lifetime_ps": 67, "percent_of_heat": 2.7}, {"branch": 5, "at": "q = (0, 1/13, 1/3)", "equivalent_wavevectors": 4, "frequency_cm-1": 47, "speed_km_per_s": 4.4, "lifetime_ps": 18, "percent_of_heat": 2.6}, {"branch": 3, "at": "q = (1/5, 1/13, 0)", "equivalent_wavevectors": 4, "frequency_cm-1": 37, "speed_km_per_s": 4.1, "lifetime_ps": 24, "percent_of_heat": 2.5}, {"branch": 6, "at": "q = (1/5, 1/13, 1/3)", "equivalent_wavevectors": 8, "frequency_cm-1": 50, "speed_km_per_s": 3.5, "lifetime_ps": 14, "percent_of_heat": 2.3}, {"branch": 4, "at": "q = (0, 0, 1/3)", "equivalent_wavevectors": 2, "frequency_cm-1": 36, "speed_km_per_s": 3.5, "lifetime_ps": 34, "percent_of_heat": 2.2}, {"branch": 2, "at": "q = (0, 1/13, 0)", "equivalent_wavevectors": 2, "frequency_cm-1": 17, "speed_km_per_s": 2.7, "lifetime_ps": 56, "percent_of_heat": 1.6}], "heat_capacity_weighted_anharmonic_linewidth_percent_of_frequency": 1.8, "cubic_forces_at_classical_thermal_displacements_percent_of_harmonic": 18, "four_phonon_percent_of_heat_carrying_phonons_scattering": 5, "tunnelling_percent_of_conductivity": 6}, "structure": {"cell": {"a": 12.246, "b": 4.12, "c": 14.716}, "sites": [["Ba", "4c", 0.2463, 0.25, 0.1596], ["Sm", "4c", 0.0766, 0.25, 0.3932], ["Sm", "4c", 0.0757, 0.25, 0.8961], ["S", "4c", 0.0778, 0.25, 0.5803], ["S", "4c", 0.2886, 0.25, 0.8278], ["S", "4c", 0.369, 0.25, 0.5211], ["S", "4c", 0.4835, 0.25, 0.2822]], "relaxed_in": "r²SCAN+rVV10", "starting_structure": "a measured one from the Crystallography Open Database"}, "ground_state": {"method": "r²SCAN+rVV10", "program": "our DFT code", "energy_above_hull_meV_per_atom": 0, "magnetic_order_without_4f_moments": "none"}, "notes_on_the_results": {"notes": ["The conductivity would be 5% higher without four-phonon scattering, and 1% lower in the relaxation-time approximation.", "Our own correction for the longest sound waves, which phono3py's mesh samples poorly, gives 15% of the conductivity.", "The grains' walls are taken to scatter every phonon. The conductivity in grains includes 0.18 W/(m K) of tunnelling, which was calculated again with the walls' scattering added to the modes' widths. The values by axis within one grain include tunnelling.", "Tunnelling isn't calculated again for the mean values without four-phonon scattering and with one isotope of each element, but is held at 0.17 W/(m K).", "By the fitted force constants, the lowest optical mode at Γ is 38 cm⁻¹, moving the atoms mostly along a, with 62% of its kinetic energy on Sm (42% on Sm1 and 20% on Sm2), 19% on Ba and 19% on S; and the lowest mode of the waves that double the cell, at q = (0, 0, 1/2), is 23 cm⁻¹, moving the atoms mostly along a, with 55% of its kinetic energy on Sm (31% on Sm1 and 24% on Sm2), 24% on Ba and 21% on S. Under 40 cm⁻¹ the fit can be off by tens of cm⁻¹, and can hide a weak instability. A mode can be low because its atoms are heavy, so these shares needn't show which atom is held most loosely.", "A separate calculation of its harmonic spectrum, by frozen waves, found no imaginary mode at its own wavevectors."]}, "run_times": {"this_property": ["Drawing of randomly displaced supercells: 2 s on 4 vCPUs (AMD EPYC).", "Our DFT code, r²SCAN+rVV10 single point, 54 runs: from 10 s (84 atoms, 4 k-points) to 3.0 min (140 atoms, 2×2×2 k-mesh) on 16 vCPUs, summing to 40 min.", "Our DFT code, r²SCAN DFPT permittivity and Born charges with their ground state (28 atoms, 24 k-points, 128-point k-mesh for the field's response in a reduced basis): 17 min on 16 vCPUs (Intel Xeon).", "phono3py and FourPhonon, phonon Boltzmann transport with three-phonon scattering and randomly sampled four-phonon processes, after a fit of force constants to given forces (28 atoms, 195 three-phonon q-points): 6.4 min on 16 vCPUs (AMD EPYC).", "Together these used 17 vCPU-hours."]}}